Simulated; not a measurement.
{"material": "amorphous SiO₂/largely crystalline HfO₂ with an oxide layer of 50% Sn and 50% Ti, at 10.9×10¹⁴ cations/cm²", "family": "thinner and thicker dipole layers between amorphous silica and largely crystalline hafnia", "design": {"dopant": "Ti", "codopant": "Sn", "share": 50, "cations": 12}, "added_cations_1e14_per_cm2": {"Sn": 5.44, "Ti": 5.44}, "method": "Learned potentials made this structure. NEP89 quenched the two films, and PET-MAD relaxed them, and then, with every mass set to 25 u, melted the middle of the stack at 5000 K, held it at 3200 K for 4.5 ps, cooled it to 1400 K in 9 ps and then to 100 K, and relaxed it. r²SCAN at 500 eV (PAW, Γ point, dipole correction) then relaxed it for up to 12 steps, towards 0.12 eV/Å. Atoms tagged 0 stayed where the potentials put them, and those tagged 2 moved as one body. The undoped stacks' and crystalline oxides' values were calculated beforehand in the DFT code, with the same PAW files. A threshold shift is the vacuum step of a blank, which is the same stack with a layer of HfO₂, less this stack's. The blank's layer has as many cations as this one. What HSE06 adds to the blank is taken from a blank with eight. No cell was tested for whether bonds still join the silica to the hafnia.", "check_against_measurements": "At this dose the method failed its check. With La, Al and Y, mean shifts from the blank were 0.37 V off, where predicting no shift gives 0.29, though the three came out in the measured order. From the stack with no layer, which wasn't the check's zero, they were 0.20 V off. The measured values were interpolated or scaled from other doses, and the other elements and quantities are unchecked at this one. No measured shift was compared for Sn. Measured with Ti alone, in other stacks: about +0.25 V for 1 nm of its oxide (Maeng et al., Applied Physics Letters 96, 082905, 2010).", "limits": "There is no silicon channel, gate metal or fixed charge, and the layer was put at the interface by hand. The potentials have no explicit long-range electrostatics. PET-MAD's energies favour large dipoles more than r²SCAN's do, so it probably exaggerates differences between layers. The slab's free faces can set its gap. The melt's height is fixed by an assumed volume for each oxide, which the added thickness mostly repeats.", "note": "This is one small glass. Its step scatters from glass to glass by 0.6 to 1.2 V, depending on the layer, so only the mean of many is a prediction. A state's shares are as the DFT code divides it among the atoms, and another division would give other shares.", "zero_of_the_shifts": "The blank only adds HfO₂ to HfO₂, which should shift nothing, yet its vacuum step lies 0.41 ± 0.05 V from that of the stack with no layer, for an unknown cause. So the zero of these shifts is unsure by about that much, and those from the blank were mostly more negative than the measured ones. This layer's mean shift is negative from the blank and positive from the stack with no layer, so the calculation doesn't show which way it moves a threshold.", "threshold_shift_of_all_cells_V": {"mean": -0.137, "standard_error": 0.065, "cells": 120, "mean_from_the_stack_with_no_layer": 0.294}, "r2SCAN": {"vacuum_step_hafnia_less_silica_eV": -1.462, "slab_gap_eV": 3.01, "highest_filled_state_shares": {"O": 0.94, "Si": 0.0, "Hf": 0.01, "Ti": 0.04, "Sn": 0.01}, "lowest_empty_state_shares": {"O": 0.5, "Si": 0.01, "Hf": 0.01, "Ti": 0.15, "Sn": 0.33}, "threshold_shift_V": -0.412, "largest_force_left_eV_per_angstrom": 0.098, "dopants": {"Sn": {"effective_coordination_number": 4.88, "oxygen_bond_angstrom": 2.021, "share_of_its_oxygens_on_Si": 0.12, "share_of_its_oxygens_on_Hf": 0.44}, "Ti": {"effective_coordination_number": 4.21, "oxygen_bond_angstrom": 1.86, "share_of_its_oxygens_on_Si": 0.21, "share_of_its_oxygens_on_Hf": 0.33}}, "Si_O_Si_bridges": 45, "oxygens_on_one_Si": 6, "O_O_bonds": 0}, "structure_from_the_learned_potentials": {"cell_angstrom": [10.5, 10.5, 30.0], "elements": "O O O O Si O O Si O Si O Si O O O O O Si Si O O Si Si Si O Si O O O Si O O O Si Si O O O Si O Si O O Si O Si O O Si O O O O O Si O O O O O O Si O Si Si O O O Si O O Si O O Hf O O O O O Hf O Hf Hf O O O Hf Hf O Hf Hf O O Hf Hf O O O O O O O O O Hf O O Hf Hf O O O O O O O Hf O O O Hf Hf Hf O Hf Hf O O O Hf O O O Hf O O O Hf O Hf O Hf O O O Ti O O O O Ti O Sn O O Sn Sn O O O O O O O Ti O Ti O Sn O O Sn Ti Sn Ti O O O O", "tags": "111010101100111010101010011111110101000001110000000000011001110011110001112212122212112122222111111122121221212212112121112111222212211221112122111111111111111111111111111111111111", "positions_angstrom": [[5.721, 6.301, 19.319], [7.831, 8.342, 9.653], [0.086, 4.264, 13.284], [5.884, 2.443, 5.415], [2.699, 9.709, 12.37], [0.564, 1.267, 5.33], [7.924, 0.83, 16.787], [8.22, 1.629, 8.215], [8.964, 6.124, 9.387], [3.832, 5.429, 10.357], [4.979, 0.571, 7.181], [3.121, 4.092, 7.598], [8.166, 8.286, 12.354], [1.905, 6.088, 13.919], [2.162, 8.216, 12.56], [8.508, 2.124, 5.176], [9.25, 10.297, 10.981], [9.2, 8.319, 5.792], [1.45, 8.102, 8.895], [8.0, 7.351, 5.186], [5.341, 0.896, 9.67], [5.835, 0.018, 8.434], [7.977, 9.211, 11.049], [1.862, 1.843, 8.692], [3.276, 1.653, 5.546], [4.387, 7.811, 8.963], [8.242, 2.014, 9.781], [3.204, 4.975, 8.941], [2.715, 5.94, 11.398], [1.706, 6.704, 12.398], [0.196, 4.361, 10.566], [0.964, 6.599, 9.231], [7.012, 6.582, 7.463], [10.374, 5.93, 10.222], [3.934, 6.487, 6.085], [2.947, 8.355, 9.45], [9.583, 1.3, 7.412], [5.411, 6.386, 5.391], [4.66, 1.943, 6.365], [0.157, 7.94, 5.143], [6.974, 6.236, 5.862], [0.507, 9.184, 9.598], [3.055, 2.11, 9.753], [0.575, 3.472, 11.897], [1.915, 0.639, 7.601], [9.534, 1.0, 5.808], [1.792, 3.168, 7.73], [2.84, 7.321, 5.226], [8.152, 7.243, 8.424], [7.395, 0.229, 8.027], [2.162, 9.77, 5.34], [4.149, 7.168, 7.527], [7.429, 4.682, 5.544], [3.195, 5.057, 6.31], [1.643, 8.293, 5.723], [4.566, 1.663, 11.919], [4.86, 6.655, 10.02], [9.048, 9.944, 5.541], [7.467, 2.858, 7.457], [0.204, 6.638, 11.704], [4.445, 4.075, 11.0], [5.177, 0.322, 11.167], [4.41, 3.12, 7.454], [1.981, 0.748, 5.955], [3.551, 2.724, 11.18], [0.616, 1.348, 9.624], [5.465, 8.981, 8.753], [2.17, 3.127, 11.967], [7.337, 3.072, 5.849], [9.196, 7.953, 7.395], [1.437, 8.235, 7.32], [0.329, 0.011, 10.514], [5.741, 1.29, 19.199], [7.646, 6.225, 14.352], [2.198, 0.548, 24.429], [0.446, 6.947, 24.853], [4.391, 8.011, 14.828], [2.202, 9.795, 22.845], [7.544, 8.643, 21.193], [5.699, 9.802, 22.841], [9.197, 0.549, 24.427], [5.699, 7.275, 23.042], [9.146, 10.13, 20.701], [5.698, 0.552, 24.426], [7.535, 5.957, 20.883], [5.072, 3.949, 19.002], [5.698, 2.025, 23.036], [5.64, 4.832, 20.771], [7.45, 8.389, 23.325], [7.449, 4.506, 24.798], [5.698, 5.801, 24.43], [0.45, 3.134, 23.327], [3.95, 4.506, 24.802], [0.357, 3.43, 21.25], [7.396, 7.497, 19.46], [7.511, 2.196, 19.225], [1.906, 5.421, 16.378], [3.906, 8.688, 21.207], [2.079, 0.995, 19.109], [2.095, 3.539, 19.335], [0.449, 4.504, 24.798], [9.199, 7.27, 23.032], [7.487, 0.73, 20.903], [7.452, 6.949, 24.852], [0.438, 8.629, 20.991], [7.449, 3.139, 23.324], [2.199, 7.267, 23.039], [2.11, 6.459, 19.293], [3.947, 8.387, 23.329], [9.284, 4.909, 20.764], [7.449, 9.756, 24.8], [0.447, 9.754, 24.796], [7.418, 3.412, 20.883], [2.199, 2.017, 23.037], [3.928, 0.728, 20.849], [7.35, 3.788, 17.85], [3.946, 6.947, 24.857], [3.983, 7.48, 19.472], [9.2, 2.02, 23.037], [5.692, 8.777, 19.28], [3.989, 3.426, 21.204], [2.188, 4.926, 20.773], [3.948, 3.138, 23.327], [5.664, 5.187, 17.476], [0.429, 5.988, 21.051], [2.234, 10.1, 20.708], [2.198, 5.798, 24.43], [5.698, 4.553, 22.843], [3.948, 1.697, 24.853], [3.95, 9.756, 24.802], [3.833, 2.257, 19.366], [7.448, 1.699, 24.85], [9.196, 9.798, 22.842], [0.44, 0.657, 21.028], [5.702, 10.201, 20.696], [9.2, 4.547, 22.841], [0.448, 1.696, 24.856], [3.934, 5.999, 20.973], [8.893, 5.015, 17.484], [3.704, 2.336, 17.349], [9.198, 5.8, 24.424], [9.843, 4.718, 15.721], [0.45, 8.384, 23.324], [2.201, 4.546, 22.846], [0.244, 8.587, 18.187], [6.441, 9.716, 14.689], [3.952, 2.793, 15.713], [1.747, 8.349, 16.111], [7.39, 6.357, 17.425], [5.126, 1.424, 15.072], [4.066, 9.689, 11.454], [0.554, 7.418, 19.527], [8.059, 3.764, 12.18], [9.283, 9.862, 17.16], [7.578, 3.261, 15.147], [7.862, 1.191, 13.162], [8.538, 4.499, 13.976], [0.52, 2.214, 19.616], [6.647, 10.14, 11.356], [9.652, 3.801, 19.003], [8.997, 8.596, 15.67], [0.513, 0.299, 16.855], [4.228, 6.719, 17.427], [1.477, 0.011, 11.669], [4.798, 4.407, 15.867], [4.426, 9.86, 15.032], [2.271, 3.145, 14.947], [8.416, 2.075, 11.671], [10.22, 2.112, 11.939], [3.047, 6.927, 15.785], [3.151, 10.321, 13.789], [9.311, 1.183, 19.151], [7.707, 8.19, 14.271], [1.891, 9.676, 17.282], [7.141, 1.308, 15.001], [1.196, 4.573, 14.986], [8.442, 9.216, 18.914], [9.382, 6.406, 19.069], [3.615, 10.11, 16.594], [2.603, 8.978, 19.023]]}, "structure_after_r2SCAN": {"cell_angstrom": [10.5, 10.5, 30.0], "elements": "O O O O Si O O Si O Si O Si O O O O O Si Si O O Si Si Si O Si O O O Si O O O Si Si O O O Si O Si O O Si O Si O O Si O O O O O Si O O O O O O Si O Si Si O O O Si O O Si O O Hf O O O O O Hf O Hf Hf O O O Hf Hf O Hf Hf O O Hf Hf O O O O O O O O O Hf O O Hf Hf O O O O O O O Hf O O O Hf Hf Hf O Hf Hf O O O Hf O O O Hf O O O Hf O Hf O Hf O O O Ti O O O O Ti O Sn O O Sn Sn O O O O O O O Ti O Ti O Sn O O Sn Ti Sn Ti O O O O", "tags": "111010101100111010101010011111110101000001110000000000011001110011110001112212122212112122222111111122121221212212112121112111222212211221112122111111111111111111111111111111111111", "positions_angstrom": [[5.558, 5.788, 19.022], [7.814, 8.36, 9.619], [0.037, 4.27, 13.089], [5.884, 2.443, 5.415], [2.681, 9.684, 12.348], [0.564, 1.267, 5.33], [7.826, 0.616, 16.758], [8.22, 1.629, 8.215], [8.944, 6.122, 9.374], [3.872, 5.422, 10.329], [4.979, 0.571, 7.181], [3.121, 4.092, 7.598], [8.161, 8.234, 12.273], [1.9, 5.984, 13.787], [2.128, 8.192, 12.503], [8.508, 2.124, 5.176], [9.245, 10.293, 10.969], [9.2, 8.319, 5.792], [1.447, 8.087, 8.888], [8.0, 7.351, 5.186], [5.36, 0.901, 9.676], [5.835, 0.018, 8.434], [7.973, 9.205, 11.016], [1.862, 1.843, 8.692], [3.276, 1.653, 5.546], [4.386, 7.805, 8.962], [8.25, 1.991, 9.779], [3.215, 4.969, 8.934], [2.73, 5.942, 11.323], [1.699, 6.676, 12.307], [0.175, 4.317, 10.43], [0.955, 6.576, 9.166], [7.012, 6.582, 7.463], [10.37, 5.9, 10.149], [3.934, 6.487, 6.085], [2.941, 8.327, 9.463], [9.583, 1.3, 7.412], [5.411, 6.386, 5.391], [4.66, 1.943, 6.365], [0.157, 7.94, 5.143], [6.974, 6.236, 5.862], [0.499, 9.163, 9.602], [3.085, 2.074, 9.719], [0.551, 3.436, 11.758], [1.915, 0.639, 7.601], [9.534, 1.0, 5.808], [1.792, 3.168, 7.73], [2.84, 7.321, 5.226], [8.152, 7.243, 8.424], [7.395, 0.229, 8.027], [2.162, 9.77, 5.34], [4.149, 7.168, 7.527], [7.429, 4.682, 5.544], [3.195, 5.057, 6.31], [1.643, 8.293, 5.723], [4.546, 1.663, 11.911], [4.898, 6.648, 10.002], [9.048, 9.944, 5.541], [7.467, 2.858, 7.457], [0.202, 6.597, 11.625], [4.47, 4.063, 10.979], [5.175, 0.326, 11.167], [4.41, 3.12, 7.454], [1.981, 0.748, 5.955], [3.558, 2.722, 11.132], [0.616, 1.344, 9.613], [5.446, 8.992, 8.766], [2.15, 3.134, 11.856], [7.337, 3.072, 5.849], [9.196, 7.953, 7.395], [1.437, 8.235, 7.32], [0.329, 0.002, 10.497], [5.553, 0.812, 18.868], [7.548, 6.067, 14.068], [2.018, -0.022, 24.079], [0.266, 6.377, 24.503], [4.357, 7.836, 14.565], [2.022, 9.225, 22.495], [7.399, 8.073, 20.856], [5.519, 9.232, 22.491], [9.017, -0.021, 24.077], [5.519, 6.705, 22.692], [9.019, 9.521, 20.387], [5.518, -0.018, 24.076], [7.378, 5.407, 20.539], [4.68, 3.545, 18.678], [5.518, 1.455, 22.686], [5.47, 4.283, 20.431], [7.269, 7.819, 22.975], [7.269, 3.937, 24.448], [5.518, 5.232, 24.08], [0.27, 2.564, 22.977], [3.77, 3.936, 24.452], [0.134, 2.842, 20.895], [7.239, 6.945, 19.112], [7.391, 1.588, 18.858], [1.953, 5.176, 16.164], [3.742, 8.152, 20.885], [1.948, 0.47, 18.767], [1.875, 3.02, 19.006], [0.268, 3.934, 24.448], [9.019, 6.7, 22.682], [7.352, 0.162, 20.508], [7.272, 6.379, 24.502], [0.236, 8.024, 20.703], [7.269, 2.569, 22.974], [2.018, 6.698, 22.689], [1.919, 6.023, 18.989], [3.767, 7.817, 22.979], [9.07, 4.307, 20.406], [7.269, 9.187, 24.45], [0.267, 9.184, 24.446], [7.236, 2.854, 20.562], [2.018, 1.448, 22.688], [3.763, 0.204, 20.53], [6.958, 3.247, 17.675], [3.766, 6.377, 24.507], [3.837, 6.98, 19.16], [9.02, 1.451, 22.688], [5.554, 8.263, 18.968], [3.801, 2.874, 20.864], [2.022, 4.415, 20.436], [3.768, 2.568, 22.977], [5.412, 4.706, 17.173], [0.228, 5.394, 20.683], [2.106, 9.554, 20.385], [2.018, 5.228, 24.081], [5.518, 3.983, 22.493], [3.768, 1.128, 24.503], [3.77, 9.186, 24.452], [3.674, 1.753, 19.028], [7.267, 1.129, 24.501], [9.016, 9.228, 22.492], [0.313, 0.086, 20.696], [5.541, 9.684, 20.361], [9.019, 3.977, 22.491], [0.268, 1.126, 24.506], [3.757, 5.465, 20.653], [8.569, 4.338, 17.092], [3.461, 1.97, 16.998], [9.018, 5.23, 24.074], [9.836, 4.597, 15.52], [0.269, 7.814, 22.974], [2.021, 3.976, 22.496], [0.192, 8.304, 18.056], [6.43, 9.543, 14.628], [3.731, 2.442, 15.376], [1.67, 8.121, 15.874], [7.186, 5.78, 17.075], [5.128, 1.201, 14.907], [4.077, 9.68, 11.462], [0.302, 6.852, 19.191], [7.953, 3.594, 12.142], [9.25, 9.574, 17.048], [7.763, 3.175, 15.244], [7.972, 1.093, 13.252], [8.548, 4.404, 13.833], [0.368, 1.652, 19.273], [6.674, 10.184, 11.368], [9.355, 3.131, 18.627], [8.972, 8.413, 15.492], [0.437, 0.023, 16.614], [4.156, 6.374, 17.102], [1.478, 0.007, 11.646], [4.644, 4.002, 15.487], [4.435, 9.653, 14.92], [2.041, 2.873, 14.67], [8.405, 1.919, 11.654], [10.204, 2.074, 11.868], [2.996, 6.75, 15.502], [3.102, 10.281, 13.78], [9.229, 0.521, 18.823], [7.642, 8.022, 14.152], [1.841, 9.416, 17.082], [7.107, 1.182, 14.988], [1.143, 4.404, 14.818], [8.264, 8.656, 18.576], [9.206, 5.816, 18.677], [3.624, 9.812, 16.473], [2.616, 8.554, 18.673]]}, "run_times": ["melt and quench of 2 cells with the learned potential PET-MAD, 64 runs (180 atoms): 2,502 to 6,397 s each on 4 vCPUs (AMD EPYC, Intel Xeon).", "r²SCAN relaxation, 127 runs (180 atoms): 124 to 801 s each on 16 vCPUs (AMD EPYC, Intel Xeon).", "HSE06 single point, 4 runs (180 atoms): 538 to 1,555 s each on 16 vCPUs (AMD EPYC, Intel Xeon)."]}